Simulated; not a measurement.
{"formula": "IrCuZn", "space_group": "P3m1", "property": "plasma frequency and Fermi velocity", "method": {"name": "r²SCAN", "program": "The DFT code and BoltzTraP2 26.3.1", "known_error": "In our tests on 28 metals, its plasma frequencies missed the measured ones by 13% in the median and were mostly too high, most of all in the magnets Fe and FeSn, at 1.7 and 2.6 times the measured."}, "notes": ["BoltzTraP2 interpolated the bands from 1429 irreducible k-points. The sums over the Fermi surface are at 300 K, without spin–orbit coupling. The plasma frequency is Drude's, unscreened. All electrons are taken to have one mean free path λ, which isn't calculated. Correlations that make electrons heavier are left out."], "values": {"plasma_frequency_eV": 6.46, "rms_fermi_velocity_1e5_m_per_s": 6.04, "resistivity_times_mean_free_path_1e-16_ohm_m2": 9.48, "lowest_plasma_frequency_eV": 5.71, "highest_plasma_frequency_eV": 6.8, "resistivity_times_mean_free_path_along_best_axis_1e-16_ohm_m2": 8.6, "resistivity_times_mean_free_path_along_worst_axis_1e-16_ohm_m2": 12.0}, "structure": {"cell": {"a": 2.704, "c": 6.258}, "sites": [["Ir", "1a", 0, 0, 0], ["Cu", "1b", "1/3", "2/3", 0.3408], ["Zn", "1c", "2/3", "1/3", 0.662]], "relaxed_in": "r²SCAN", "starting_structure": "a calculated one from the Alexandria database"}, "ground_state": {"method": "r²SCAN", "program": "dft", "energy_above_hull_meV_per_atom": 104, "magnetic_order": "none"}, "notes_on_the_results": {"notes": ["The plasma frequency is 6.80 eV in the ab plane and 5.71 along c, with a root mean square of 6.46. On their own k-mesh, these sums have 0.58 states per eV and atom at the Fermi level.", "The resistivity times λ is 8.60 × 10⁻¹⁶ Ω m² in the ab plane and 12.0 along c, with a harmonic mean of 9.48."]}, "run_times": {"this_property": ["r²SCAN single point with band energies, 5 runs (3 atoms, 1,125 k-points): from 13 s (bands at 202 k-points) to 49 s (bands at 1,429 k-points) on 4 vCPUs (Intel Xeon), summing to 2.3 min.", "BoltzTraP2, band interpolation and Boltzmann transport, 3 runs (3 atoms, 3 bands): from 12 s (202 irreducible k-points) to 13 s (1,429 irreducible k-points) on 4 vCPUs, summing to 38 s.", "Together these used 12 vCPU-minutes."]}}